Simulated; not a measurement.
{"series": "Ions by the loss of Cl from M(CF3)Cl2, in the gas", "what_changes": "the central atom, M", "about": "These values are gathered from the members' own records, and the series may have further members that aren't given here. A pair of members is compared in the methods that have both. The methods disagree on it if two put it in opposite orders, each by more than any stated margin, and it's otherwise too close to tell if one is within that margin. Signs are counted likewise. A percentage is null where the mean size is within the margin. Agreement between methods doesn't show that they're right.", "quantities": [{"quantity": "the threshold at 0 K of dissociative attachment, with the electron on what is lost, in eV", "methods_and_checks": ["A threshold is the least energy that an electron has to bring for the parts at rest, with no barrier or resonance calculated, and a negative one means that the step gives out energy. Single points in PySCF, in a triple-zeta basis with diffuse functions (quadruple zeta for CCSD(T)), on ωB97X-D3(BJ) structures, with a shared spin–orbit shift and, unless the value is vertical, zero-point energy. A member may never have been made. Each ion has the lowest form that any start reached. Other isomers weren't searched for, and may lie lower. Thresholds of attachment aren't checked against measurements."], "members": [{"member": "e⁻ + B(CF3)Cl2 → B(CF3)Cl + Cl⁻", "ωB97M-V": 1.74, "PBE0-D3(BJ)": 1.65, "r²SCAN-D4": 1.55, "B2GP-PLYP-D3(BJ)": 1.66, "CCSD(T)": 1.69}, {"member": "e⁻ + Al(CF3)Cl2 → Al(CF3)Cl + Cl⁻", "ωB97M-V": 1.46, "PBE0-D3(BJ)": 1.33, "r²SCAN-D4": 1.34, "B2GP-PLYP-D3(BJ)": 1.42, "CCSD(T)": 1.48}, {"member": "e⁻ + Si(CF3)Cl2 → Si(CF3)Cl + Cl⁻", "ωB97M-V": -0.47, "PBE0-D3(BJ)": -0.11, "r²SCAN-D4": 0.0, "B2GP-PLYP-D3(BJ)": -0.28, "CCSD(T)": -0.37}, {"member": "e⁻ + Sb(CF3)Cl2 → Sb(CF3)Cl + Cl⁻", "ωB97M-V": -0.26, "PBE0-D3(BJ)": -0.18, "r²SCAN-D4": -0.21, "B2GP-PLYP-D3(BJ)": -0.21, "CCSD(T)": -0.2}], "agreement": {"margin": 0.05, "all methods": {"on_each_member's_sign": {"agree": 3, "disagree": 0, "too_close_to_tell": 1}, "on_each_pair's_order": {"agree": 5, "disagree": 1}}, "PBE0-D3(BJ) against ωB97M-V": {"on_each_member's_sign": {"agree": 4, "disagree": 0}, "on_each_pair's_order": {"agree": 5, "disagree": 1}, "mean_difference": 0.055, "mean_absolute_difference_as_percent_of_the_mean_size": 16.8, "mean_absolute_difference_in_changes_between_members_as_percent_of_their_mean_size": 19.6}, "r²SCAN-D4 against ωB97M-V": {"on_each_member's_sign": {"agree": 3, "disagree": 0, "too_close_to_tell": 1}, "on_each_pair's_order": {"agree": 5, "disagree": 1}, "mean_difference": 0.0525, "mean_absolute_difference_as_percent_of_the_mean_size": 21.1, "mean_absolute_difference_in_changes_between_members_as_percent_of_their_mean_size": 25.7}, "B2GP-PLYP-D3(BJ) against ωB97M-V": {"on_each_member's_sign": {"agree": 4, "disagree": 0}, "on_each_pair's_order": {"agree": 6, "disagree": 0}, "mean_difference": 0.03, "mean_absolute_difference_as_percent_of_the_mean_size": 9.2, "mean_absolute_difference_in_changes_between_members_as_percent_of_their_mean_size": 10.8}, "CCSD(T) against ωB97M-V": {"on_each_member's_sign": {"agree": 4, "disagree": 0}, "on_each_pair's_order": {"agree": 6, "disagree": 0}, "mean_difference": 0.0325, "mean_absolute_difference_as_percent_of_the_mean_size": 5.9, "mean_absolute_difference_in_changes_between_members_as_percent_of_their_mean_size": 5.9}}}, {"quantity": "the threshold at 0 K of dissociative ionisation, in eV", "methods_and_checks": ["A threshold is the least energy that an electron has to bring for the parts at rest, with no barrier or resonance calculated, and a negative one means that the step gives out energy. Single points in PySCF, in a triple-zeta basis with diffuse functions (quadruple zeta for CCSD(T)), on ωB97X-D3(BJ) structures, with a shared spin–orbit shift and, unless the value is vertical, zero-point energy. A member may never have been made. Each ion has the lowest form that any start reached. Other isomers weren't searched for, and may lie lower. The check that follows covers only the members that are marked as within it. On 16 measured thresholds of dissociative ionisation (of halomethanes, three hydrides and three carbonyls), ωB97M-V is off by a mean of 0.25 eV (2.1%), which passes the limit of 3% that was set beforehand, as do its trends."], "members": [{"member": "e⁻ + B(CF3)Cl2 → B(CF3)Cl⁺ + Cl + 2 e⁻", "ωB97M-V": 13.36, "PBE0-D3(BJ)": 13.41, "r²SCAN-D4": 13.41, "B2GP-PLYP-D3(BJ)": 13.32, "CCSD(T)": 13.38}, {"member": "e⁻ + Al(CF3)Cl2 → Al(CF3)Cl⁺ (rearranged) + Cl + 2 e⁻", "note": "Al(CF3)Cl⁺ has 1 stretched or broken F–C bond (2.95 Å) and 1 new Al–F contact at a bonding distance (1.61 Å). So this value isn't comparable with an intact ion's.", "ωB97M-V": 11.4, "PBE0-D3(BJ)": 11.53, "r²SCAN-D4": 11.49, "B2GP-PLYP-D3(BJ)": 11.3, "CCSD(T)": 11.34}, {"member": "e⁻ + Si(CF3)Cl2 → Si(CF3)Cl⁺ + Cl + 2 e⁻", "ωB97M-V": 12.63, "PBE0-D3(BJ)": 12.71, "r²SCAN-D4": 12.75, "B2GP-PLYP-D3(BJ)": 12.7, "CCSD(T)": 12.78}, {"member": "e⁻ + Sb(CF3)Cl2 → Sb(CF3)Cl⁺ + Cl + 2 e⁻", "ωB97M-V": 12.08, "PBE0-D3(BJ)": 12.06, "r²SCAN-D4": 12.12, "B2GP-PLYP-D3(BJ)": 12.02, "CCSD(T)": 12.05}], "agreement": {"margin": 0.05, "all methods": {"on_each_member's_sign": {"agree": 4, "disagree": 0}, "on_each_pair's_order": {"agree": 6, "disagree": 0}}, "PBE0-D3(BJ) against ωB97M-V": {"on_each_member's_sign": {"agree": 4, "disagree": 0}, "on_each_pair's_order": {"agree": 6, "disagree": 0}, "mean_difference": 0.06, "mean_absolute_difference_as_percent_of_the_mean_size": 0.6, "mean_absolute_difference_in_changes_between_members_as_percent_of_their_mean_size": 7.5}, "r²SCAN-D4 against ωB97M-V": {"on_each_member's_sign": {"agree": 4, "disagree": 0}, "on_each_pair's_order": {"agree": 6, "disagree": 0}, "mean_difference": 0.075, "mean_absolute_difference_as_percent_of_the_mean_size": 0.6, "mean_absolute_difference_in_changes_between_members_as_percent_of_their_mean_size": 4.4}, "B2GP-PLYP-D3(BJ) against ωB97M-V": {"on_each_member's_sign": {"agree": 4, "disagree": 0}, "on_each_pair's_order": {"agree": 6, "disagree": 0}, "mean_difference": -0.0325, "mean_absolute_difference_as_percent_of_the_mean_size": 0.5, "mean_absolute_difference_in_changes_between_members_as_percent_of_their_mean_size": 8.2}, "CCSD(T) against ωB97M-V": {"on_each_member's_sign": {"agree": 4, "disagree": 0}, "on_each_pair's_order": {"agree": 6, "disagree": 0}, "mean_difference": 0.02, "mean_absolute_difference_as_percent_of_the_mean_size": 0.5, "mean_absolute_difference_in_changes_between_members_as_percent_of_their_mean_size": 10.6}}}, {"quantity": "the threshold at 0 K of dissociative attachment, with the electron on what remains, in eV", "methods_and_checks": ["A threshold is the least energy that an electron has to bring for the parts at rest, with no barrier or resonance calculated, and a negative one means that the step gives out energy. Single points in PySCF, in a triple-zeta basis with diffuse functions (quadruple zeta for CCSD(T)), on ωB97X-D3(BJ) structures, with a shared spin–orbit shift and, unless the value is vertical, zero-point energy. A member may never have been made. Each ion has the lowest form that any start reached. Other isomers weren't searched for, and may lie lower. Thresholds of attachment aren't checked against measurements."], "members": [{"member": "e⁻ + B(CF3)Cl2 → B(CF3)Cl⁻ + Cl", "note": "The methods disagree on the spin of B(CF3)Cl⁻: the triplet is lower in r²SCAN-D4, by up to 0.03 eV. The relaxed B(CF3)Cl⁻ is taken as the singlet in every method.", "ωB97M-V": 3.7, "PBE0-D3(BJ)": 3.84, "r²SCAN-D4": 3.85, "B2GP-PLYP-D3(BJ)": 3.74, "CCSD(T)": 3.58}, {"member": "e⁻ + Al(CF3)Cl2 → Al(CF3)Cl⁻ + Cl", "ωB97M-V": 2.55, "PBE0-D3(BJ)": 2.59, "r²SCAN-D4": 2.73, "B2GP-PLYP-D3(BJ)": 2.58, "CCSD(T)": 2.52}, {"member": "e⁻ + Si(CF3)Cl2 → Si(CF3)Cl⁻ + Cl", "ωB97M-V": 1.46, "PBE0-D3(BJ)": 1.55, "r²SCAN-D4": 1.62, "B2GP-PLYP-D3(BJ)": 1.48, "CCSD(T)": 1.4}, {"member": "e⁻ + Sb(CF3)Cl2 → Sb(CF3)Cl⁻ + Cl", "ωB97M-V": 1.15, "PBE0-D3(BJ)": 1.28, "r²SCAN-D4": 1.33, "B2GP-PLYP-D3(BJ)": 1.18, "CCSD(T)": 1.14}], "agreement": {"margin": 0.05, "all methods": {"on_each_member's_sign": {"agree": 4, "disagree": 0}, "on_each_pair's_order": {"agree": 6, "disagree": 0}}, "PBE0-D3(BJ) against ωB97M-V": {"on_each_member's_sign": {"agree": 4, "disagree": 0}, "on_each_pair's_order": {"agree": 6, "disagree": 0}, "mean_difference": 0.1, "mean_absolute_difference_as_percent_of_the_mean_size": 4.5, "mean_absolute_difference_in_changes_between_members_as_percent_of_their_mean_size": 3.9}, "r²SCAN-D4 against ωB97M-V": {"on_each_member's_sign": {"agree": 4, "disagree": 0}, "on_each_pair's_order": {"agree": 6, "disagree": 0}, "mean_difference": 0.168, "mean_absolute_difference_as_percent_of_the_mean_size": 7.6, "mean_absolute_difference_in_changes_between_members_as_percent_of_their_mean_size": 1.3}, "B2GP-PLYP-D3(BJ) against ωB97M-V": {"on_each_member's_sign": {"agree": 4, "disagree": 0}, "on_each_pair's_order": {"agree": 6, "disagree": 0}, "mean_difference": 0.03, "mean_absolute_difference_as_percent_of_the_mean_size": 1.4, "mean_absolute_difference_in_changes_between_members_as_percent_of_their_mean_size": 0.7}, "CCSD(T) against ωB97M-V": {"on_each_member's_sign": {"agree": 4, "disagree": 0}, "on_each_pair's_order": {"agree": 6, "disagree": 0}, "mean_difference": -0.055, "mean_absolute_difference_as_percent_of_the_mean_size": 2.5, "mean_absolute_difference_in_changes_between_members_as_percent_of_their_mean_size": 4.1}}}]}